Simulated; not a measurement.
{"formula": "ZnSc2O4", "space_group": "Fd-3m", "property": "point defect", "of": {"defect": "F on O's site"}, "method": {"name": "r²SCAN supercell at one k-point, searched from several starting structures in PBEsol, corrected for its size, and set against HSE06's band edges", "program": "VASP 6.6.1, with our DFT code for the band edges and the permittivity, and pydefect 0.10.1 for the correction", "known_error": "Twenty donors' levels were 0.15 eV from measured ones on average, but the seven deeper than 0.1 eV were 0.4 off and the worst 1.4; formation energies were 0.5 eV off for Schottky and Frenkel pairs, nearly all in halides, and a like calculation of neutral oxygen vacancies was 0.8 eV off."}, "notes": ["Charges from +1 to −1 were calculated, in a supercell of 84 atoms whose images lie 10.7 Å apart. There, at one mean-value k-point, away from Γ, VASP relaxed ten defect structures with PBEsol, and then, with r²SCAN, the best at each charge that the defect held. A relaxation stops, often at its first step in the second functional, once it is predicted to gain under 4 meV more in the first or 8 meV in the second, and that gain is counted. One that runs out of steps may have up to 50 meV left. The size correction (after Kumagai and Oba) uses a static permittivity of 15.5.", "The remaining notes are on the crystal's structure and ground state.", "The gap in r²SCAN is typically 20 to 30% too narrow, by our tests."], "caution": "Some of these results are doubtful; see the notes after them.", "values": {"host_band_gap_eV": 4.88, "stable_charges": [1, 0], "transition_levels": [{"charges": "+1/0", "above_valence_band_eV": 4.85, "below_conduction_band_eV": 0.03, "kind": "shallow donor"}], "formation_energy_with_fermi_level_at_valence_band_top_eV": {"+1": -2.75, "0": 2.11}, "formation_energy_with_fermi_level_in_mid_gap_eV": -0.31, "growth_for_these_energies": {"favours_the_defect": "most", "chemical_potentials_from_elements_at_0_K_eV": {"F": -4.22, "O": -3.27}, "in_equilibrium_with": ["the phases into which the crystal would decompose, in its place", "elemental Zn", "solid Sc₂O₃ from the Materials Project", "solid ZnO from the Materials Project", "solid ScOF from the Materials Project"]}}, "structure": {"origin_choice": 2, "cell": {"a": 8.727}, "sites": [["Zn", "8a", 0.125, 0.125, 0.125], ["Sc", "16d", 0.5, 0.5, 0.5], ["O", "32e", 0.2587, 0.2587, 0.2587]], "relaxed_in": "r²SCAN", "starting_structure": "a calculated one from the Open Quantum Materials Database"}, "ground_state": {"method": "r²SCAN", "program": "our DFT code", "energy_above_hull_meV_per_atom": 41, "magnetic_order": "none"}, "notes_on_the_results": {"notes": ["Aligned by the mean electrostatic potential, HSE06's valence-band top lies 0.75 eV below r²SCAN's, and its conduction-band bottom 0.47 eV above r²SCAN's, whose gap is 3.66 eV with the supercell's settings. Unless it is said below, a deep level stays put while those edges move, so its depth changes by that edge's shift.", "The level (+1/0) is shallow: no deeper state of its electron was found by a search that began in PBEsol, and a hydrogen-like model with a calculated band mass of 0.47 free-electron masses binds it by roughly 0.027 eV.", "At a charge of +1, it has 3 Sc at 2.21 Å and 1 Zn at 2.45 Å, where O had 1 Zn at 2.02 Å and 3 Sc at 2.11 Å.", "These energies put the crystal 41 meV per atom above its competing phases of other formulas, so it is taken as level with them, which narrows the chemical potentials' range or fixes them.", "At a charge of −1 the extra electrons spread widely from each of the search's usual starting structures that settled in PBEsol, whose conduction band lies too low. So four distorted starting structures were relaxed again at a k-point where that band lies 0.48 eV higher. None gave a settled structure with those electrons localised in the gap. A DX centre isn't ruled out.", "F₂ and O₂ are taken as no richer than at 1000 K and 1 bar, and all else is at 0 K. With the Fermi level less than 2.75 eV above the valence-band top its energy is below zero, so it would form until it had pushed the Fermi level back.", "Only the nearest neighbours are listed, so longer bonds may be left out. HSE06 often makes so wide a gap too narrow, by a few tenths of an eV or, in the widest, by over 2 eV, so levels may lie further from one edge or both than is given, and one just inside the true gap may be missed. The edges' error also passes into the formation energies of charged states, and of those with a shallow or localised carrier."]}, "run_times": {"this_property": ["Our DFT code, r²SCAN single point (14 atoms, 4×4×4 k-mesh): 3 s on 4 vCPUs (AMD EPYC 9R45).", "Our DFT code, HSE06 single point (14 atoms, 3×3×3 k-mesh): 9 s on 16 vCPUs (AMD EPYC).", "Our DFT code, r²SCAN single point with band energies (14 atoms, 5×5×5 k-mesh, bands at 4 k-points): 6 s on 4 vCPUs (Intel Xeon Platinum 8375C).", "Our DFT code, r²SCAN DFPT Γ-point phonons, permittivity and Born charges with their ground state (14 atoms, 4×4×4 k-mesh, further k-points of its own for the field's response): 87 s on 4 vCPUs (Intel Xeon Platinum 8375C).", "pydefect, finite-size charge corrections, 9 runs: 2 to 3 s each on 4 vCPUs (AMD EPYC), summing to 22 s.", "Its runs, timed or not, include those on the perfect crystal, and any on an element, but not those behind its hull of competing phases."]}}